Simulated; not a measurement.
{"fragment": "HCl", "formula": "HCl", "covered_by": "SiCl*, 10 in the cell, or 9.6 a nm²", "face": "δ-Ni₂Si(100)", "about": "Part of a network of reactions for the thermal atomic layer deposition of Ni2Si on itself. The slab was cut from the crystal at rev-vdW-DF2's lattice (a = 5.016, b = 3.715, c = 7.040 Å), and is 6.9 Å thick, with its lowest 44% of atoms held and Ni outermost. In rev-vdW-DF2 it had the lowest surface energy, by only 1 to 3%, of 57 endings of 9 low-index faces that aren't polar, each in its smallest cell, at chemical potentials midway between those of the film's equilibria with its two neighbouring solids. In rev-vdW-DF2's tests of this slab with Cl, CO and an adatom, a finer k-mesh than the energies' moved an energy of adsorption by up to 0.007 eV (0.5%), a wider cell (where the site was the same) by 0.009 eV (0.7%), and more held layers by 0.07 eV (5.0%), where the percentages are of those energies' mean size. The film is taken to be this form of the crystal, though it may grow in another, or be amorphous.", "method": "Plane-wave PAW DFT in our DFT code. rev-vdW-DF2 made the structures and vibrations, from starts that learned potentials proposed, and r²SCAN+rVV10, optB88-vdW and RPBE are single points on those structures. optB88-vdW is close kin to rev-vdW-DF2, so their agreement shows little. RPBE has no dispersion, so it binds large fragments too weakly, to the slab and to each other. A star marks what is adsorbed. Energies are electronic, with no zero-point energy unless they say so. PET-MAD ran with D3 dispersion. The slab is Ni48Si24, with its lowest 32 atoms held, in a cell of 1.05 nm² by 25 Å, with a dipole correction. Its k-mesh is 2×2 shifted for structures and 3×3 for energies, which are extrapolated from a Gaussian smearing of 0.2 eV. Each energy had a search for lower electronic states. rev-vdW-DF2's also tested for a magnet, and the other methods have spin only where it found one. In a bond or a structure the slab's atoms are marked (s) and the layer's (l), and z is from the slab's highest atom under the layer alone. Atoms count as bonded within 1.22 times the sum of their covalent radii plus 0.1 Å, and hollows of different stacking aren't told apart. Wavenumbers are with the slab held still, so by the reduced mass the stretch of a bond to one of its atoms is too low, by up to about half where that atom is much the lighter. The layer is held still too, so the stretch of a heavy atom's bond to one of its light atoms can be several times too low. The layer's copies are spectators, and whatever the equation names is added to them. Every structure has that same count, which stay whole on the slab but are arranged anew, and its energy is taken against the layer alone, as its own search arranged it, which needn't be the lowest way. What is added can squeeze the spectators into the rest of a small cell, which can cost more than on a wide face at this coverage. Only a metal atom that is added, bare or in a complex, may bond to spectators, and not if one of its ligands is their like. Any other bond to one counts as another species, and so as another step. Whether such a layer would form, or last at a process's temperature, isn't tested here.", "the_layer_alone_in_rev-vdW-DF2": {"copies_by_their_bonds": {"Si to 2 Ni": 4, "Si to 3 Ni and 1 Si": 4, "Si to 3 Ni and 3 Si": 2}, "contacts_of_bonding_length_between_copies": {"Si–Si": 8, "Cl–Si": 2}}, "known_errors": ["Against 9 binding energies of H, O and small molecules on Ru, Rh and Ir, derived from measurements, the mean absolute error was 0.33 eV (29% of the mean size) in rev-vdW-DF2, 0.49 (43%) in r²SCAN+rVV10, 0.33 (29%) in optB88-vdW and 0.29 (25%) in RPBE. In rev-vdW-DF2, all of them were too strong. RPBE's error is mostly that of NH₃ and two alkanes, which it binds too weakly or not at all. In rev-vdW-DF2, 7 differences between them of over 0.2 eV (0.61 on average) were 25% off, and 100% had the right sign. So rev-vdW-DF2 missed our pass mark (0.2 eV and 25%, with differences under 50% off and 85% right in sign). Trends between faces are barely tested. No measured case had a halogen, a precursor or a large ligand, or was on Mo or a compound.", "That check is of clean faces. Among spectators only two values were checked, water's binding among O on Ru and CO's barrier to burning among O on Rh (with 0.44 of a layer, against the measured 0.5), and the mean absolute error was 0.18 eV (20% of the mean size) in rev-vdW-DF2, 0.33 (37%) in r²SCAN+rVV10, 0.18 (21%) in optB88-vdW and 0.27 (30%) in RPBE. These are too few for a pass.", "A lower arrangement may exist. A fragment that is no step's reactant has seldom had such a start.", "Of 161 random states and tops on covered faces, a search twice as long from another seed found one lower by over 0.1 eV for 29 (18%), by 1.12 eV at most, and only a higher one for 25. It found one for 1 of the 2 that had none.", "In 14 random cases with no spin in the narrower cells, VASP's r²SCAN+rVV10 gave the saddles' heights over their two ends within 0.008 eV of this program's on average (1.0% of their mean size), and 0.04 eV at worst."], "search": "The learned potential PET-MAD relaxed 64 starts, and then 48 changes to the lowest. Some were set aside, as a spectator broke up (32 starts); it bonded to a spectator (7 starts); one of the slab's atoms left its site (1 start). Another learned potential relaxed the lowest again. DFT relaxed 4 of the proposed structures.", "reaction": "HCl(g) → HCl*", "its_energy_eV": {"covered": {"rev-vdW-DF2": -0.2, "r²SCAN+rVV10": -0.22, "optB88-vdW": -0.25, "RPBE": 0.07, "range": "0.32 eV, 173% of their mean size (0.05 eV without RPBE)", "signs": "differ, but only by RPBE's"}, "clean": {"rev-vdW-DF2": -0.49, "r²SCAN+rVV10": -0.6, "optB88-vdW": -0.49, "RPBE": -0.12}}, "rise_from_the_clean_face_eV": {"rev-vdW-DF2": 0.29, "r²SCAN+rVV10": 0.38, "optB88-vdW": 0.24, "RPBE": 0.19, "range": "0.19 eV, 69% of their mean size (0.14 eV without RPBE)", "signs": "agree"}, "in_rev-vdW-DF2": {"bonded": "it lies clear of the slab", "bonded_on_the_clean_face": "Cl to 1 Ni", "bonds_to_the_slab_Å": "none, and the nearest contact is 5.14 Å", "own_bonds_Å": {"Cl1–H2": 1.3}, "bader_charge_e": -0.01, "bader_charges_e": {"Cl1": -0.29, "H2": 0.28}, "work_function_eV": {"the_layer_alone": 5.68, "with_it": 5.92}, "wavenumbers_cm-1": "24 42 58 166 230 2767", "to_the_nearest_spectators_Å": ["H2–Cl(l) 2.55", "H2–Cl(l) 3.22", "Cl1–Cl(l) 3.64"], "structure_Å": "Cl1 0.00 0.00 5.53; H2 0.82 0.68 4.79; Cl(l) 2.29 2.45 3.69; Cl(l) 3.16 -0.69 3.04; Cl(l) 0.14 -1.98 2.47"}, "notes": ["HCl* is bound differently on the clean face (Cl to 1 Ni), so the two faces' values are of unlike states."], "doubts": ["Some of these results are doubtful; see the notes after them."], "notes_on_the_results": {"doubts": ["In rev-vdW-DF2 1 of 5 starts of HCl* on the clean face didn't stay as they were. The lowest of those became Cl* + H*, 0.93 eV below the given state, which may be short-lived."]}, "run_times": ["a search for a fragment's layers with the learned potential PET-MAD (100 atoms): 3,895 s on 16 vCPUs (AMD EPYC).", "anneals by molecular dynamics, and relaxations with a learned potential, and not DFT (92 atoms): 109 s on one shared H100.", "relaxations with a learned potential, and not DFT, 2 runs (92 to 94 atoms): 1 s each on one shared H100.", "rev-vdW-DF2 relaxation of a slab in our DFT code, 8 runs (92 to 94 atoms): 97 to 276 s each on 16 vCPUs (AMD EPYC, Intel Xeon).", "rev-vdW-DF2 single point on a slab in our DFT code, with a search for lower electronic states, 3 runs (92 to 94 atoms): 39 to 519 s each on 16 vCPUs (AMD EPYC, Intel Xeon).", "a search for a fragment's poses with the learned potential PET-MAD (74 atoms): 149 s on 16 vCPUs (AMD EPYC).", "a search for a fragment's poses among spectators with the learned potential PET-MAD (94 atoms): 747 s on 16 vCPUs (Intel Xeon).", "r²SCAN+rVV10 single point on a slab in our DFT code, with a search for lower electronic states, 2 runs (92 to 94 atoms): 147 to 159 s each on 16 vCPUs (AMD EPYC).", "optB88-vdW single point on a slab in our DFT code, with a search for lower electronic states, 2 runs (92 to 94 atoms): 71 to 110 s each on 16 vCPUs (AMD EPYC).", "RPBE single point on a slab in our DFT code, with a search for lower electronic states, 2 runs (92 to 94 atoms): 40 to 55 s each on 16 vCPUs (AMD EPYC).", "rev-vdW-DF2 force constants of an adsorbate by finite differences in our DFT code (94 atoms): 171 s on 16 vCPUs (AMD EPYC)."]}